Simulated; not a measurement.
{"formula": "Cs2As3", "space_group": "Fmmm", "property": "Bader charges", "method": {"name": "r²SCAN+rVV10, with Bader's analysis of the density", "program": "our DFT code", "known_error": "In our tests on over 100 crystals, our DFT code's and VASP's mean charges of an element differed by 0.01 e in the median, and by about 0.3 e at most, in perchlorates, where our DFT code's match a calculation with all the electrons."}, "notes": ["A Bader charge is not an oxidation state: in a salt it's usually smaller, and in an alloy it also counts how the atoms share the space.", "Our own script averages the atoms' charges, and gives any maximum of the density on a bond between two like atoms of a non-metal or metalloid to those atoms."], "caution": "The crystal's structure or ground state is in some doubt; see the notes after the results.", "structure": {"cell": {"a": 9.569, "b": 10.469, "c": 15.51}, "sites": [["Cs", "8f", 0.25, 0.25, 0.25], ["Cs", "8h", 0, 0.2275, 0], ["As", "8i", 0, 0, 0.3455], ["As", "16n", 0.2149, 0, 0.4233]], "relaxed_in": "r²SCAN+rVV10", "starting_structure": "a calculated one from the Materials Project"}, "values": {"mean_charges_e": {"Cs": 0.74, "As": -0.49}, "mean_basin_volumes_Å3": {"Cs": 40.8, "As": 36.3}}, "ground_state": {"method": "r²SCAN+rVV10", "program": "our DFT code", "energy_above_hull_meV_per_atom": 0, "magnetic_order": "none"}, "notes_on_the_results": {"notes": ["The remaining notes are on the crystal's structure and ground state.", "At its size, the gap in r²SCAN+rVV10 is typically 20 to 40% too narrow, by our tests, and can be under half the real one."]}, "run_times": {"this_property": ["Our DFT code, r²SCAN+rVV10 single point with Bader charges (10 atoms, 96 k-points): 29 s on 4 vCPUs (AMD EPYC)."]}}